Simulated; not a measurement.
{"formula": "PdSbSe3", "space_group": "P2_1/m", "property": "optical response and colour of a metal", "method": {"name": "r²SCAN+rVV10", "program": "dft", "known_error": "In our tests on 21 metals, its reflectance near 633 nm missed the measured one by 4 percentage points in the median, but by 19 to 28 in copper, TiN and AuAl₂, and in an earlier test by 38 in VN."}, "notes": ["The spectrum is that of independent particles, without local fields or spin–orbit coupling. The free electrons' damping isn't calculated, but taken as 0.1 eV. The transitions between bands are smeared by 0.1 eV, and their lifetimes, which would smooth peaks and dips, are left out.", "A reflectance is a flat surface's at normal incidence, and the colour is that of its mirror reflection in daylight. They and ε are means over polarisations. The film is free-standing and has that mean ε, and the sunlight is AM1.5G. The sphere is far smaller than the wavelength, and a value for a range is a mean over photon energy.", "Local fields would change ε most for light polarised perpendicular to its layers.", "The lowest plasmon is taken as the first energy at which ε₁ rises through zero with an ε₂ under 2, or under 5 if that zero is sharp. The strongest peak of energy loss can lie far higher. Over 8 eV ε₁ often grazes zero, so the plasmon can be many eV wide, and another zero could have counted. Its energy hasn't been tested against measurement."], "values": {"unscreened_plasma_energy_of_free_electrons_eV": 2.82, "least_unscreened_plasma_energy_over_polarisations_eV": 2.46, "polarisation_of_plasmon_and_onset": "in the direction in which the crystal conducts best", "lowest_plasmon_eV": 18.55, "interband_onset_eV": null, "reflectance_percent": {"450 nm": 49, "550 nm": 54, "633 nm": 53, "650 nm": 52}, "permittivity_at_633_nm": {"ε1": 3.9, "ε2": 23}, "interband_ε2": {"0.5 eV": 57, "0.75 eV": 32, "1 eV": 28, "1.25 eV": 20, "1.5 eV": 17, "2 eV": 22, "3 eV": 13, "5 eV": 6.5}, "colour_CIELAB": {"L*": 78, "a*": -2, "b*": 3, "C*": 4}, "sunlight_absorbed_by_an_opaque_piece_percent": 46, "daylight_through_a_10_nm_film_percent": 22, "width_of_hyperbolic_range_eV": 0.0, "absorption_of_a_small_sphere_in_water_um2_per_um3": {"400 to 700 nm": 15, "700 to 1350 nm": 5.8}, "mean_interband_ε2_from_800_to_2500_nm": 28}, "structure": {"cell": {"a": 6.611, "b": 3.839, "c": 9.12, "beta": 90.69}, "sites": [["Pd", "2e", 0.0805, 0.25, 0.3173], ["Sb", "2e", 0.4133, 0.25, 0.6927], ["Se", "2e", 0.0754, 0.25, 0.837], ["Se", "2e", 0.3917, 0.25, 0.1526], ["Se", "2e", 0.7941, 0.25, 0.5074]], "relaxed_in": "r²SCAN+rVV10", "starting_structure": "a calculated one from the Alexandria database"}, "ground_state": {"method": "r²SCAN+rVV10", "program": "dft", "energy_above_hull_meV_per_atom": 71, "magnetic_order": "none"}, "notes_on_the_results": {"notes": ["The free electrons' plasma energy is 2.82 eV (3.2 at 43° from a, 2.8 along b and 2.5 at 42° from c). The plasmon is given for light polarised in the direction in which the crystal conducts best. That polarisation's ε₁ first rises through zero at 1.40 eV, but with an ε₂ of 18 that is too damped to count as a plasmon. The lowest zero that is sharp, or has little loss, is the plasmon at 18.55 eV.", "Up to 8 eV, the mean ε₂ of the transitions between bands has a local peak of 23 at 1.9 eV. For light polarised in the direction in which the crystal conducts best, the ε₂ of the transitions between bands is already over 1 at 0.3 eV, the lowest energy that is looked at, so no onset is given. A clear window, in which it stays under 1 just above the plasmon, is looked for only where the plasmon lies under 5 eV.", "At 633 nm, depending on the polarisation, the reflectance runs from 47 to 57%, a contrast of 10 points.", "The absorption of a small sphere of it in water has no strong, clear peak between 0.5 and 5 eV, but rises to 70 μm² per μm³ by 5 eV. The sphere's plasmon needs ε₁ near −3.5 and a small ε₂.", "From 6.64 eV to 8 eV, the highest that is looked at, ε₁ is negative for one polarisation and positive for another, and that is the widest of several such stretches. But to count as hyperbolic it has to be larger in size than ε₂ in both, and no such range is 0.05 eV wide. Within that stretch it comes nearest at 6.95 eV, where ε is −0.63 + 3.0i at 31° from a and 0.82 + 3.7i at 31° from c."]}, "run_times": {"this_property": ["r²SCAN+rVV10 single point with independent-particle optics (10 atoms, 270 k-points, 135-point k-mesh for the optics, 157 bands, k·p interpolation between the k-points): 34 s on 16 vCPUs (AMD EPYC)."]}}